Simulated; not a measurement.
{"formula": "CsReF8", "space_group": "P4/nmm", "property": "orbital make-up of the electronic states", "method": {"name": "r²SCAN, with Löwdin's projections of the states", "program": "our DFT code", "known_error": "In our tests on 61 crystals, our DFT code and VASP agreed within 0.05 eV on a centre and 1 point on a share nine times in ten, but another choice of orbitals often changes a share by 10 to 60% of itself, and typically moves a centre by 0.1 eV, or by 0.3 for an early metal's d and 0.7 for a metal's p."}, "notes": ["Our DFT code projects the states on free atoms' orbitals, made orthogonal by Löwdin's method, and our own script averages over energy, so counts and shares are approximate.", "A shell's centre is the mean energy of the middle 80% of its filled states, over all its element's atoms, and its marks are the means around their 10% and 90% points. Its count includes its share of the bonds, so a formally empty shell has one too.", "What a shell has below the lowest energy that is counted, as in the 2s bands of N, O and F, is left out, so its count can be short.", "Energies are from the valence-band top, and states are counted down to −12 eV, or −17 for Cs 5p. A shell may have gaps between its marks, so its centre is a mean and needn't be a level. Weight in a distant band can pull a mark far out, and the centre too.", "The shares of the highest filled and the lowest empty state are means over any states that are degenerate with them. Those within 0.3 eV can differ, since a flatter band nearby can outweigh that state.", "The rest of the states lies in shells that aren't named, such as most elements' outer s, or in no orbital, as between the atoms. Most metals' empty p shells aren't projected on, so their neighbours' counts and shares take in part of that weight.", "The empty d shell of Cs isn't projected on, so the other atoms' shares take in part of that weight.", "These states are calculated without spin–orbit coupling, which would split Cs 5p and Re 5d.", "The remaining notes are on the crystal's structure and ground state.", "The gap of a halide in r²SCAN is typically 25 to 35% too narrow, by our tests."], "values": {"filled_shells": {"Cs 5p": {"electrons_per_atom": 6.0, "centre_eV": -3.63, "lower_mark_eV": -4.2, "upper_mark_eV": -2.3}, "Re 5d": {"electrons_per_atom": 3.4, "centre_eV": -5.37, "lower_mark_eV": -5.6, "upper_mark_eV": -4.7}, "F 2p": {"electrons_per_atom": 5.4, "centre_eV": -2.14, "lower_mark_eV": -5.3, "upper_mark_eV": -0.4}}, "shares_within_0.3_eV_of_the_valence_band_top_percent": {"F 2p": 100}, "shares_within_0.3_eV_of_the_conduction_band_bottom_percent": {"Re 5d": 59, "F 2p": 38, "the rest": 3}, "shares_of_the_highest_filled_state_percent": {"F 2p": 100}, "shares_of_the_lowest_empty_state_percent": {"Re 5d": 58, "F 2p": 38, "the rest": 4}}, "structure": {"origin_choice": 2, "cell": {"a": 7.871, "c": 5.106}, "sites": [["Cs", "2a", 0.75, 0.25, 0], ["Re", "2c", 0.25, 0.25, 0.3856], ["F", "8i", 0.25, 0.0467, 0.583], ["F", "8j", 0.1068, 0.1068, 0.1816]], "relaxed_in": "r²SCAN", "starting_structure": "a calculated one from the Materials Project"}, "ground_state": {"method": "r²SCAN", "program": "our DFT code", "energy_above_hull_meV_per_atom": 0, "magnetic_order": "none"}, "notes_on_the_results": {"notes": ["The highest energy at which Cs 5p holds most of the states is −3.34 eV, and the next band begins 0.10 eV above that."]}, "run_times": {"this_property": ["Our DFT code, r²SCAN single point with density of states (20 atoms, 80 k-points, 539-point k-mesh for the density of states): 16 s on 16 vCPUs (AMD EPYC)."]}}